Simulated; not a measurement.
{"formula": "RhAg4Zn5", "space_group": "P4/mmm", "property": "Bader charges", "method": {"name": "r²SCAN, with Bader's analysis of the density", "program": "our DFT code", "known_error": "In our tests on over 100 crystals, our DFT code's and VASP's mean charges of an element differed by 0.01 e in the median, and by about 0.3 e at most, in perchlorates, where our DFT code's match a calculation with all the electrons."}, "notes": ["Sites are numbered by element in the order of the structure's list, and are given only where an element's atoms differ by 0.05 e or more.", "A Bader charge is not an oxidation state: in a salt it's usually smaller, and in an alloy it also counts how the atoms share the space.", "Our own script averages the atoms' charges, and gives any maximum of the density on a bond between two like atoms of a non-metal or metalloid to those atoms.", "Electrons between the atoms, as in an electride, count as an atom's unless the density has a maximum there."], "structure": {"cell": {"a": 3.011, "c": 16.62}, "sites": [["Rh", "1a", 0, 0, 0], ["Ag", "2g", 0, 0, 0.1905], ["Ag", "2g", 0, 0, 0.3981], ["Zn", "1d", 0.5, 0.5, 0.5], ["Zn", "2h", 0.5, 0.5, 0.0865], ["Zn", "2h", 0.5, 0.5, 0.2943]], "relaxed_in": "r²SCAN", "starting_structure": "a calculated one from the Alexandria database"}, "values": {"mean_charges_e": {"Rh": -0.58, "Ag": -0.27, "Zn": 0.33}, "charges_of_unlike_sites_e": {"Zn1": 0.3, "Zn2": 0.4, "Zn3": 0.29}, "mean_basin_volumes_Å3": {"Rh": 16.7, "Ag": 17.7, "Zn": 12.6}}, "ground_state": {"method": "r²SCAN", "program": "our DFT code", "energy_above_hull_meV_per_atom": 42, "magnetic_order": "none"}, "run_times": {"this_property": ["Our DFT code, r²SCAN single point with Bader charges (10 atoms, 576 k-points): 26 s on 4 vCPUs (AMD EPYC)."]}}